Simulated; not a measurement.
{"formula": "Rb2Zn3(SeO3)4", "space_group": "P2_1/c", "property": "relaxed structure and ground state", "method": {"name": "vdW-DF2", "program": "VASP 6.6.1", "in_general": "The crystal is relaxed with density functional theory in VASP, a plane-wave PAW code, using vdW-DF2, a nonlocal van der Waals functional, with spin. DFT starts from a learned potential's guess (PET-MAD or PET-OMat) where that lies near the starting structure, and from the starting structure too where the guess goes far. A few collinear magnetic orders are tried wherever a moment survives, and the relaxation keeps the starting symmetry unless such an order lowers it. All this is at 0 K, for perfectly ordered crystals, without zero-point energy, spin–orbit coupling or a Hubbard U. VASP gives the energies, forces and stresses, and our own optimiser moves the atoms and the cell, with the stress corrected for the finite cutoff."}, "caution": "Some of these results are doubtful; see the notes after them.", "structure": {"cell": {"a": 14.651, "b": 7.075, "c": 14.963, "beta": 93.73}, "sites": [["Rb", "4e", -0.0046, 0.1368, 0.3339], ["Rb", "4e", 0.4947, 0.6642, 0.1716], ["Zn", "4e", 0.1104, 0.1666, 0.0753], ["Zn", "4e", 0.258, 0.0976, 0.7759], ["Zn", "4e", 0.3868, 0.1353, 0.0782], ["Se", "4e", 0.1135, 0.6325, 0.4085], ["Se", "4e", 0.2457, 0.5465, 0.7272], ["Se", "4e", 0.2574, -0.0176, 0.5554], ["Se", "4e", 0.3843, 0.6766, 0.4081], ["O", "4e", 0.0079, 0.726, 0.3666], ["O", "4e", 0.0825, 0.0906, 0.9465], ["O", "4e", 0.1457, 0.0623, 0.5693], ["O", "4e", 0.1576, 0.5841, 0.3048], ["O", "4e", 0.1792, 0.5587, 0.6246], ["O", "4e", 0.1965, 0.1523, 0.277], ["O", "4e", 0.3118, 0.1772, 0.5087], ["O", "4e", 0.3066, 0.5242, 0.1658], ["O", "4e", 0.3527, 0.0434, 0.2005], ["O", "4e", 0.3731, 0.0451, 0.8554], ["O", "4e", 0.4051, 0.619, 0.5214], ["O", "4e", 0.4917, 0.756, 0.3777]], "relaxed_in": "vdW-DF2", "starting_structure": "a measured one from the Crystallography Open Database", "before_relaxation": {"space_group": "P2_1/c", "cell": {"a": 14.063, "b": 7.103, "c": 14.608, "beta": 94.31}, "sites": [["Rb", "4e", 0.0001, 0.1315, 0.339], ["Rb", "4e", 0.4964, 0.6597, 0.1673], ["Zn", "4e", 0.1052, 0.1591, 0.0758], ["Zn", "4e", 0.2582, 0.101, 0.7702], ["Zn", "4e", 0.3867, 0.1257, 0.0782], ["Se", "4e", 0.1187, 0.6181, 0.4045], ["Se", "4e", 0.2446, 0.5437, 0.7274], ["Se", "4e", 0.2556, 0.0068, 0.552], ["Se", "4e", 0.383, 0.6713, 0.4061], ["O", "4e", 0.016, 0.7262, 0.3717], ["O", "4e", 0.0794, 0.0836, 0.9475], ["O", "4e", 0.145, 0.0764, 0.5702], ["O", "4e", 0.1504, 0.5539, 0.3008], ["O", "4e", 0.1774, 0.5582, 0.6274], ["O", "4e", 0.2006, 0.15, 0.2735], ["O", "4e", 0.3058, 0.1983, 0.5095], ["O", "4e", 0.308, 0.5044, 0.1594], ["O", "4e", 0.3518, 0.0324, 0.1998], ["O", "4e", 0.3717, 0.0399, 0.8534], ["O", "4e", 0.4045, 0.6162, 0.5178], ["O", "4e", 0.4908, 0.7456, 0.3788]]}}, "values": {"volume_Å3_per_atom": 18.43, "density_g_per_cm3": 3.75, "formation_energy_eV_per_atom": -1.34, "band_gap_eV": 3.86, "least_direct_gap_eV": 3.86, "magnetic_order": "none"}, "measured": ["The calculation began from the structure of COD 1560652 (Lü et al., Journal of Solid State Chemistry, 2016, doi:10.1016/j.jssc.2016.09.031)."], "notes_on_the_results": {"notes": ["Relaxed Rb₂Zn₃(SeO₃)₄: space group P2_1/c, 84 atoms in the primitive cell, 18.43 Å³ per atom, 3.75 g/cm³", "Neighbours: Rb1 and Rb2 have 7 O at 2.81 to 3.44 Å [more O from 3.68 Å]. Zn1, Zn2 and Zn3 have 4 O at 1.97 to 2.04 Å [ZnO₄, with angles of 93 to 131°]. Se1, Se2, Se3 and Se4 have 3 O at 1.75 to 1.77 Å [SeO₃ trigonal pyramid]. O1 and O12 have 1 Se at 1.76 Å, 1 Zn at 2.03 to 2.04 Å (Se–O–Zn 122 to 124°) and 2 Rb at 2.95 to 3.16 Å. O2, O3, O4, O6, O8, O10 and O11 have 1 Se at 1.75 to 1.77 Å, 1 Zn at 1.99 to 2.04 Å (Se–O–Zn 118 to 129°) and 1 Rb at 2.81 to 3.12 Å. O5 has 1 Se at 1.77 Å, 1 Zn at 2.00 Å (Se–O–Zn 121°) and 1 Rb at 3.43 Å. O7 has 1 Se at 1.76 Å and 1 Zn at 1.97 Å (Se–O–Zn 125°). O9 has 1 Se at 1.76 Å, 1 Zn at 2.03 Å (Se–O–Zn 126°) and 2 Rb at 2.97 and 3.44 Å. The shortest Rb–Zn distance is 3.91 Å and Zn–Zn 3.95 Å.", "This relaxation began from a learned potential's guess, far from the starting structure, from which the calculation couldn't be completed.", "Formation energy: −1.340 eV per atom, from bcc Rb (space group Im-3m), hcp Zn (space group P6_3/mmc), trigonal Se (space group P3_121) and O₂ molecules.", "Magnetism: no moments survive from a start with parallel spins.", "Band gap (vdW-DF2): 3.86 eV, direct, at a point near k = (0, 0.08, 0). The valence bands are as high at the zone-boundary point k = (0, 0.5, 0), to within 0.01 eV. Here k is in the reciprocal axes of the conventional cell."]}, "run_times": {"this_calculation": ["The learned potential PET-MAD, first guess at the structure, which DFT may not use (84 atoms): 20 s on 4 vCPUs (Intel Xeon).", "VASP, vdW-DF2 single point, 3 runs (84 atoms): from 18 min to 85 min (both of those: 4 k-points, spin-polarised, light settings) on 32 vCPUs (AMD EPYC), summing to 2.4 h.", "The learned potential PET-OMat, finite-difference Hessian to precondition DFT's relaxation, 2 runs (84 atoms): 26 to 28 s each on 4 vCPUs (Intel Xeon).", "VASP, vdW-DF2 relaxation (84 atoms, 4 k-points, 15 steps): 5.7 h on 32 vCPUs (Intel Xeon).", "VASP, vdW-DF2 relaxation, unfinished (84 atoms, 4 k-points): 10 h on 32 vCPUs (AMD EPYC).", "VASP, vdW-DF2 single point with band energies (84 atoms, 8 k-points, bands at 78 k-points): 4.6 h on 32 vCPUs (AMD EPYC).", "Together these used 727 vCPU-hours."]}}